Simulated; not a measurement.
{"formula": "HfTe", "space_group": "Pnma", "property": "Bader charges", "method": {"name": "r²SCAN, with Bader's analysis of the density", "program": "our DFT code", "known_error": "In our tests on over 100 crystals, our DFT code's and VASP's mean charges of an element differed by 0.01 e in the median, and by about 0.3 e at most, in perchlorates, where our DFT code's match a calculation with all the electrons."}, "notes": ["A Bader charge is not an oxidation state: in a salt it's usually smaller, and in an alloy it also counts how the atoms share the space.", "Our own script averages the atoms' charges, and gives any maximum of the density on a bond between two like atoms of a non-metal or metalloid to those atoms.", "Electrons between the atoms, as in an electride, count as an atom's unless the density has a maximum there.", "The values leave out spin–orbit coupling."], "caution": "The crystal's structure or ground state is in some doubt; see the notes after the results.", "structure": {"cell": {"a": 7.478, "b": 3.72, "c": 6.883}, "sites": [["Hf", "4c", 0.0089, 0.25, 0.1837], ["Te", "4c", 0.2049, 0.25, 0.5734]], "relaxed_in": "r²SCAN", "starting_structure": "a calculated one from the Alexandria database"}, "values": {"mean_charges_e": {"Hf": 1.2, "Te": -1.2}, "mean_basin_volumes_Å3": {"Hf": 17.1, "Te": 30.7}}, "ground_state": {"method": "r²SCAN", "program": "our DFT code", "energy_above_hull_meV_per_atom": 54, "magnetic_order": "none"}, "notes_on_the_results": {"notes": ["The remaining notes are on the crystal's structure and ground state.", "Another structure of this formula, one from Alexandria in space group P4/nmm, lies 27 meV per atom below the crystal."]}, "run_times": {"this_property": ["Our DFT code, r²SCAN single point with Bader charges (8 atoms, 450 k-points): 39 s on 4 vCPUs (AMD EPYC)."]}}